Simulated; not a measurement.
{"formula": "RuRh8", "space_group": "I4/mmm", "property": "Mössbauer parameters", "of": {"nucleus": "99Ru"}, "method": {"name": "r²SCAN", "program": "dft", "known_error": "In our tests its isomer shifts missed 11 measured ones by 0.06 mm/s on average, of a range of 1.9."}, "notes": ["The parameters are for atoms at rest. Velocities are for the γ ray of 89.4 keV. The coupling is eQVzz, for the excited level's tabulated quadrupole moment Q of +231 mb (Stone, IAEA, INDC(NDS)-0833, 2021).", "The isomer shift is against Ru metal, from the density at the nucleus by a straight line that is fitted to the measured shifts of 11 sites. Four of those are complex ions, which we calculated in salts of our own choice. We haven't compared this nucleus's calculated couplings with measured ones."], "values": {"sites": {"Ru": {"isomer_shift_mm_per_s": -0.04, "quadrupole_coupling_mm_per_s": -0.02, "Vzz_1e21_V_per_m2": -0.27, "asymmetry": 0, "Vzz_axis": "along c"}}}, "structure": {"cell": {"a": 8.059, "c": 3.794}, "sites": [["Ru", "2a", 0, 0, 0], ["Rh", "8h", 0.336, 0.336, 0], ["Rh", "8i", 0.3314, 0, 0]], "relaxed_in": "r²SCAN", "starting_structure": "a calculated one from the Alexandria database"}, "ground_state": {"method": "r²SCAN", "program": "dft", "energy_above_hull_meV_per_atom": 0, "magnetic_order": "none"}, "notes_on_the_results": {"notes": ["By Löwdin's projections, Ru's d orbitals hold 7.13 electrons, and dxy + dx²−y² − (dxz + dyz)/2 − dz² is 0.00, with z along the axis of Vzz. These counts move charge from anions to cations, so they compare only between sites with like neighbours, and to about 0.03 electron. A positive imbalance makes Vzz more positive, but uneven p orbitals, which aren't counted, often outweigh it."]}, "run_times": {"this_property": ["r²SCAN single point with electric field gradients (9 atoms, 3,000 k-points): 35 s on 16 vCPUs (Intel Xeon).", "r²SCAN single point with electric field gradients (9 atoms, 1,536 k-points): 20 s on 4 vCPUs (AMD EPYC).", "r²SCAN single point (9 atoms, 648 k-points): 17 s on 4 vCPUs (AMD EPYC).", "Together these used 12 vCPU-minutes."]}}